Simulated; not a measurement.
{"formula": "SrAl4O7", "space_group": "C2/c", "property": "doping limits", "method": {"name": "r²SCAN supercells of the charged native defects, at one k-point, corrected for their size, and set against HSE06's band edges", "program": "VASP 6.6.1, with our DFT code for the band edges and the permittivity, and pydefect 0.10.1 for the correction", "known_error": "Where two crystals' limits differed by 0.75 eV or more, the one with the lower value had reached the higher measured carrier density in 26 of 26 p-type pairs, mostly against three oxides, and 36 of 47 n-type ones, and in wide gaps the limits can be too hopeful by 0.7 eV or more."}, "notes": ["The limits are from vacancies of Sr, Al and O; interstitial Sr, Al and O; the antisites O on Sr, O on Al, Sr on O, Al on O and Al on Sr. Of the sites of O, only three were calculated. Net charges are in brackets, with any spin. With its electrons paired, each is taken at its usual charges, or, if it has none, at growing charges of both signs, up to one that is too great for it, and beyond 4 only as far as its ions' full charges lead. Unpaired electrons are tried where one of those states has a level for them. A listed state needn't be the defect's stable one anywhere in the gap, and at a high charge may include carriers that the host traps beside it. The supercell has 96 atoms, and its images lie 10.6 Å apart. There, at one mean-value k-point, away from Γ, VASP relaxed 103 defect structures with PBEsol, and then, with r²SCAN, each defect's best at each charge that it held. A relaxation stops, often at its first step in the second functional, once it is predicted to gain under 4 meV more in the first or 8 meV in the second, and that gain is counted. One that runs out of steps may have up to 50 meV left. The size correction (after Kumagai and Oba) uses a static permittivity of 5.8 to 9.1 by axis.", "A limit is the Fermi level at which the first of these native defects costs nothing, and says nothing of whether a dopant dissolves or is shallow.", "The remaining notes are on the crystal's structure and ground state.", "The gap in r²SCAN is typically 20 to 30% too narrow, by our tests."], "caution": "Some of these results are doubtful; see the notes after them.", "values": {"host_band_gap_eV": 5.55, "p_type_limit_above_valence_band_eV": 0.59, "n_type_limit_below_conduction_band_eV": -0.36, "growth_for_these_limits": "the best for each doping", "are_only_lower_bounds": true}, "structure": {"cell": {"a": 13.059, "b": 9.03, "c": 5.549, "beta": 106.18}, "sites": [["Sr", "4e", 0, 0.1894, 0.25], ["Al", "8f", 0.1215, 0.4402, 0.7654], ["Al", "8f", 0.1685, 0.0867, 0.7942], ["O", "4e", 0, 0.475, 0.25], ["O", "8f", 0.119, 0.0377, 0.045], ["O", "8f", 0.1249, 0.259, 0.6704], ["O", "8f", 0.1903, 0.445, 0.0971]], "relaxed_in": "r²SCAN", "starting_structure": "a measured one from the Crystallography Open Database"}, "ground_state": {"method": "r²SCAN", "program": "our DFT code", "energy_above_hull_meV_per_atom": 13, "magnetic_order": "none"}, "notes_on_the_results": {"notes": ["Aligned by the mean electrostatic potential, HSE06's valence-band top lies 0.84 eV below r²SCAN's, and its conduction-band bottom 0.23 eV above r²SCAN's, whose gap is 4.48 eV with the supercell's settings. The chemical potentials are bounded by the crystal's competing phases, calculated in our DFT code with r²SCAN at 0 K, and by O₂ at 1000 K and 1 bar, with free energies from CODATA and the NIST-JANAF tables. Any lower form of its own formula is ignored. These energies put the crystal 13 meV per atom above its competing phases of other formulas, which is within the functional's error, so it is taken as level with them, which narrows the chemical potentials' range or fixes them.", "p-type limit: 0.59 eV, counted from the valence-band top into the gap. With the Fermi level there, interstitial Sr (2+) costs nothing. This is with chemical potentials, counted from the elements at 0 K, of −5.70 eV for Sr, −6.64 eV for Al and −1.10 eV for O, in equilibrium with O₂ gas at 1000 K and 1 bar, solid SrAl₁₂O₁₉ from the Materials Project and solid Sr₄Al₁₄O₂₅ from the Materials Project.", "In that growth, with the Fermi level at the valence-band top, the formation energies, in the order in which the donors would pin it, are −1.17 eV for interstitial Sr (2+), −0.77 eV for the O vacancy (2+), −0.87 eV for interstitial Al (3+), 0.19 eV for Sr on O (4+), 1.42 eV for Al on O (5+), 3.43 eV for Al on O (4+, spin 1/2), 3.60 eV for Sr on O (3+, spin 1/2), 3.10 eV for interstitial Al (2+, spin 1/2), 5.23 eV for Al on O (3+), 4.12 eV for Sr on O (2+), 6.90 eV for O on Al (3+), 2.64 eV for Al on Sr (+), 2.83 eV for the O vacancy (+, spin 1/2), 6.32 eV for O on Al (2+, spin 1/2), 7.90 eV for Al on O (2+, spin 1/2), 6.49 eV for O on Al (+) and 11.22 eV for Al on O (+). Where a defect costs more at a greater charge, by these energies it never takes that charge with the Fermi level in the gap. For a lower form of Sr on O (3+, spin 1/2) and a lower form of Al on O (5+) there is only a rough estimate from PBEsol, by which each would pin the Fermi level later. Interstitial Sr (2+) has 6 O at 2.37 to 2.68 Å.", "n-type limit: −0.36 eV, counted from the conduction-band bottom into the gap, and so inside the band. Only with the Fermi level there would interstitial O (2−) cost nothing. In a gap this wide, the error in that edge leaves it open whether n-type doping is hindered. This is with chemical potentials, counted from the elements at 0 K, of −1.27 eV for Sr, 0.00 eV for Al and −5.53 eV for O, in equilibrium with elemental Al, solid SrAl₁₂O₁₉ from the Materials Project and solid Sr₄Al₁₄O₂₅ from the Materials Project.", "In that growth, with the Fermi level at the conduction-band bottom, the formation energies, in the order in which the acceptors would pin it, are 0.72 eV for interstitial O (2−), 1.22 eV for the Sr vacancy (2−), 2.31 eV for the Al vacancy (3−), 4.89 eV for O on Al (5−), 4.17 eV for O on Sr (4−), 4.33 eV for Al on O (3−), 7.01 eV for O on Al (4−, spin 1/2), 3.71 eV for Al on O (2−, spin 1/2), 5.72 eV for O on Sr (3−, spin 1/2), 7.82 eV for O on Al (3−), 3.63 eV for interstitial O (−, spin 1/2), 7.79 eV for O on Sr (2−), 4.01 eV for Al on O (−), 5.21 eV for the Sr vacancy (−, spin 1/2), 10.47 eV for O on Al (2−, spin 1/2), 11.86 eV for O on Sr (−, spin 1/2) and 13.99 eV for O on Al (−). Where a defect costs more at a greater charge, by these energies it never takes that charge with the Fermi level in the gap. For the Al vacancy (2−) there is only a rough estimate from PBEsol, by which it would pin the Fermi level later. Interstitial O (2−) has 3 Al at 1.80 to 1.94 Å, and one O atom has moved 0.9 Å away from it.", "HSE06 often falls short in a gap this wide. DD-RSH-CAM, a hybrid whose exact exchange follows the crystal's screening in r²SCAN, puts the band edges 8.1 eV apart, by our DFT code and without spin–orbit coupling. In oxides that is often 0.5 eV or more too wide. With its edges in place of HSE06's, the same defects would give a p-type limit of 2.42 eV and an n-type limit of 0.32 eV. That can't be trusted across so large a difference, but the limits from HSE06 are probably too hopeful.", "O on Sr (2+) and O on Sr (+) are left out, since each doesn't hold that charge here, and takes electrons from the valence band or from distant atoms. Sr on O (2−) and Sr on O (−) are left out, since each doesn't hold that charge here, and gives electrons to the conduction band or to distant atoms. Whether a defect holds a charge was tested only in PBEsol or r²SCAN, so a state that is left out might be held with the Fermi level between r²SCAN's band edge and HSE06's. Both limits lie beyond r²SCAN's own band edges, so such a state could pin the Fermi level sooner. One of the runs for Sr on O (4+) gave no usable energy, so a cheaper form may have been missed.", "A self-trapped hole in the perfect crystal, which isn't counted here, costs nothing with the Fermi level 0.90 eV above the valence-band top, so by this method it pins the Fermi level there first."]}, "run_times": {"this_property": ["Our DFT code, r²SCAN single point (24 atoms, 32 k-points): 7 s on 4 vCPUs (AMD EPYC 9R45).", "Our DFT code, HSE06 single point (24 atoms, 24 k-points): 47 s on 16 vCPUs (AMD EPYC).", "Our DFT code, r²SCAN single point with band energies (24 atoms, 60 k-points, bands at 4 k-points): 12 s on 4 vCPUs (AMD EPYC).", "Our DFT code, r²SCAN DFPT Γ-point phonons, permittivity and Born charges with their ground state (24 atoms, 32 k-points, further k-points of its own for the field's response): 2.1 min on 4 vCPUs (Intel Xeon 6975P-C).", "pydefect, finite-size charge corrections, 136 runs: 2 to 4 s each on 4 vCPUs, summing to 5.4 min.", "Our DFT code, r²SCAN DFPT permittivity and Born charges with their ground state (24 atoms, 32 k-points, further k-points of its own for the field's response): 13 s on 16 vCPUs (AMD EPYC).", "Our DFT code, RPA@r²SCAN dielectric matrix at one q-point with its ground state (24 atoms, 2 k-points, 1,311 empty bands, 150 eV screening cutoff): 37 s on 16 vCPUs (AMD EPYC).", "Our DFT code, DD-RSH-CAM single point (24 atoms, 24 k-points): 65 s on 16 vCPUs (AMD EPYC).", "Its runs, timed or not, include those on the perfect crystal, and any on an element, but not those behind its hull of competing phases."]}}